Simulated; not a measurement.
{"formula": "CaGa4O7", "space_group": "Pmn2_1", "property": "spin–orbit splittings at the band edges", "method": {"name": "r²SCAN with spin–orbit coupling", "program": "dft", "known_error": "In our tests on 11 semiconductors with no atom heavier than tellurium, r²SCAN's split-off energies were typically 5% under the measured ones (in Carrier and Wei, arXiv:cond-mat/0403409), while its gaps are usually too narrow, and its spin splittings have had only one test against measurement (Sakano et al., arXiv:1205.3005)."}, "notes": ["The bands, and so the gap, were made self-consistent with spin–orbit coupling, with no atom moved.", "Coordinates of k are in the reciprocal axes of the conventional cell.", "The remaining notes are on the crystal's structure and ground state.", "The gap in r²SCAN is typically 20 to 30% too narrow, by our tests."], "caution": "The crystal's structure or ground state is in some doubt; see the notes after the results.", "values": {"r²SCAN_gap_without_the_coupling_eV": 3.36, "r²SCAN_gap_with_the_coupling_eV": 3.36, "valence_top_at": "near k = (0.17, 0.5, 0)", "conduction_bottom_at": "Γ", "valence_spin_splitting_meV": 1, "valence_spin_splitting_coefficient_α_eV_Å": "under 0.05", "conduction_spin_splitting_meV": 0, "conduction_spin_splitting_coefficient_α_eV_Å": "under 0.05"}, "structure": {"cell": {"a": 13.138, "b": 5.233, "c": 4.945}, "sites": [["Ca", "2a", 0, 0.057, 0], ["Ga", "4b", 0.1176, 0.6608, 0.462], ["Ga", "4b", 0.2483, 0.1752, 0.4467], ["O", "2a", 0, 0.802, 0.3426], ["O", "4b", 0.124, 0.7597, 0.8193], ["O", "4b", 0.129, 0.3279, 0.3617], ["O", "4b", 0.23, 0.8387, 0.3195]], "relaxed_in": "r²SCAN", "starting_structure": "a calculated one from the Alexandria database"}, "ground_state": {"method": "r²SCAN", "program": "dft", "energy_above_hull_meV_per_atom": 109, "magnetic_order": "none"}, "notes_on_the_results": {"notes": ["Without the coupling, neither edge is a threefold level that lies clear of the other bands, so no split-off energy is given.", "Spins at the valence edge: the band's two branches lie 1.1 meV apart. The edge lies 0.080 Å⁻¹ from the zone-boundary point k = (0, 0.5, 0), where time reversal makes them meet, and under 1 meV higher than the band there. Near that point they have no splitting that is linear in k, or one with a coefficient under 0.05 eV Å. The fit gives about 0.007, which is too small to be resolved here.", "Spins at the conduction edge: the band's two branches lie within 1 meV of each other. Near Γ they have no splitting that is linear in k, or one with a coefficient under 0.05 eV Å.", "The remaining notes are on the crystal's structure and ground state.", "The crystal lies 109 meV per atom above another structure of this formula, a measured one (COD 2002230) in space group C2/c."]}, "run_times": {"this_property": ["r²SCAN+SOC single point with band energies (24 atoms, 32 k-points, with a search for the band edges over many further k-points): 2.2 min on 16 vCPUs (AMD EPYC)."]}}